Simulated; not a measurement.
{"material": "amorphous In₅₀Ga₃₅Zn₉Al₆ oxide", "nominal_atomic_percent": {"Al": 2.44, "Ga": 14.26, "In": 20.37, "O": 59.27, "Zn": 3.67}, "how_its_cells_were_made": "The learned potential PET-MAD-S 1.6 cooled 6 melts of about 99 atoms (starting temperature 3100 to 3500 K) at 69 to 220 K/ps, with its pressure corrected to DFT's, to 45% of their starting temperature, and then to 300 K in a few ps. VASP, in r²SCAN+rVV10 without spin, then relaxed each glass's atoms and volume at 0 K. Springs kept the hot anions from pairing. So fast a quench leaves more disorder than a real glass has, and the composition may really crystallise or unmix.", "cell": "Number 3 of 6. One cell's values scatter about the glass's.", "atoms_in_the_cell": {"Al": 2, "Ga": 14, "In": 20, "O": 58, "Zn": 4}, "structure": {"method": "A learned potential's quench, last relaxed in r²SCAN+rVV10 by our DFT code.", "cubic_cell_side_angstrom": 10.771, "positions_angstrom": {"Al": [[3.03, 5.5, 7.37], [0.1, 4.52, 6.75]], "Ga": [[2.25, 2.48, 4.43], [10.61, 1.85, 8.63], [1.18, 10.48, 4.88], [8.72, 6.63, 5.89], [4.46, 3.41, 8.05], [6.22, 9.49, 10.52], [3.83, 8.54, 5.11], [1.56, 6.75, 0.37], [8.8, 0.04, 0.17], [6.87, 9.56, 6.0], [1.54, 3.94, 9.54], [0.22, 9.45, 1.92], [4.02, 8.12, 8.84], [6.7, 6.33, 9.73]], "In": [[5.63, 6.44, 6.27], [9.66, 9.63, 7.56], [1.53, 9.54, 9.63], [3.29, 10.59, 2.24], [6.75, 3.29, 10.72], [3.64, 0.39, 6.99], [5.73, 2.01, 5.04], [8.8, 7.48, 1.32], [9.34, 1.86, 5.64], [9.72, 4.36, 0.5], [10.69, 4.86, 3.58], [3.26, 5.78, 3.62], [6.58, 5.33, 3.14], [0.92, 7.62, 6.06], [5.93, 8.61, 2.9], [7.14, 0.98, 8.09], [7.81, 4.07, 7.62], [1.1, 1.86, 1.2], [4.0, 4.3, 0.95], [8.48, 2.2, 2.63]], "O": [[8.62, 10.59, 9.15], [6.63, 5.78, 7.97], [6.53, 1.61, 3.25], [7.3, 5.76, 5.11], [1.41, 5.66, 6.81], [0.97, 1.45, 5.33], [3.73, 7.06, 7.39], [9.45, 5.48, 7.34], [5.74, 0.42, 6.53], [10.77, 2.64, 10.28], [4.34, 4.58, 6.54], [5.85, 0.22, 9.58], [0.78, 3.35, 7.91], [4.34, 9.68, 3.76], [5.19, 9.95, 1.3], [6.19, 2.91, 8.51], [0.5, 0.16, 8.39], [9.67, 8.62, 2.77], [7.79, 9.37, 0.73], [2.7, 5.99, 1.58], [3.2, 4.62, 8.89], [8.34, 4.15, 9.75], [2.54, 1.72, 2.76], [0.49, 8.33, 0.46], [0.23, 8.1, 8.11], [2.45, 7.36, 4.72], [8.28, 0.04, 6.46], [2.44, 0.21, 0.33], [9.04, 2.23, 7.74], [3.49, 1.91, 8.39], [5.33, 8.56, 6.29], [4.73, 4.4, 2.94], [7.76, 4.07, 1.9], [1.89, 4.27, 4.12], [2.55, 9.74, 5.91], [2.66, 7.72, 10.0], [3.43, 9.85, 8.65], [10.43, 0.2, 1.0], [2.3, 3.36, 0.33], [4.98, 6.94, 4.18], [10.59, 9.43, 5.54], [7.4, 2.93, 5.81], [6.89, 7.03, 2.01], [10.19, 5.91, 1.82], [7.79, 1.49, 0.74], [9.43, 0.87, 3.86], [10.16, 3.78, 5.33], [7.24, 9.4, 4.23], [5.69, 7.95, 9.67], [8.45, 6.86, 10.13], [10.26, 6.54, 4.9], [0.56, 5.52, 10.06], [5.68, 5.13, 10.71], [4.95, 2.35, 0.52], [1.5, 9.9, 3.13], [8.18, 8.18, 6.72], [3.72, 1.95, 5.42], [10.4, 3.15, 2.21]], "Zn": [[9.98, 6.62, 8.94], [4.02, 0.97, 10.03], [5.93, 1.01, 1.57], [9.09, 9.75, 4.19]]}}, "density": {"method": "The volume that VASP's r²SCAN+rVV10 gave after the learned potential's quench.", "known_error": "It was 4% from the measured density (root mean square) in 45 oxide glasses and dense films.", "g_per_cm3": 6.0}, "thermal_conductivity": {"method": "Calculated by the harmonic theory of Allen and Feldman, in r²SCAN+rVV10 without spin, by our plane-wave PAW DFT code. That relaxed the cell's atoms again at its volume, to 0.003 eV/Å, and found its force constants by perturbation theory, at 500 eV and Γ. They were interpolated to 4×4×4 wavevectors, with the long-ranged forces of the Born charges. A mode's diffusivity sums its couplings to the others by the heat flux, and we gave that sum's delta function a Gaussian's standard deviation of 1.1 meV, which is four spacings of the lower half of the modes. The modes have Bose–Einstein statistics, and the structure is frozen at every temperature. Anharmonicity, the long free paths of sound waves, any electrons' heat and a film's interfaces are left out.", "known_error": "It usually reads low, and it failed its check on films. For about 55 bulk oxide glasses at room temperature, it gave a median 0.8 of the measured value, and 0.65 to 1.1 for eight in ten. About a quarter of those were measured as diffusivities, which we multiplied by our own heat capacities. For 19 oxide and nitride films the median was 0.8 too, but that range was 0.5 to 1.6, and it predicted the changes between one laboratory's films no better than assuming none. In–Zn and In–Ga–Zn oxides read 0.45 to 0.75, and no oxide of Hf or Zr could be checked. Other temperatures are nearly unchecked, and the cold values can be much lower still, as Si₃N₄'s was at 100 K.", "at_300_k_w_per_m_k": 0.749, "along_x_y_and_z_at_300_k_w_per_m_k": [0.759, 0.787, 0.701], "by_temperature_w_per_m_k": {"100 K": 0.443, "150 K": 0.57, "200 K": 0.654, "250 K": 0.71, "300 K": 0.749, "400 K": 0.797, "500 K": 0.823, "600 K": 0.838}}, "dielectric_response": {"method": "Perturbation theory in r²SCAN+rVV10 by our DFT code, on a shifted 2×2×2 mesh, with the ions' part from the harmonic modes at Γ. One soft mode can dominate that part in a cell.", "known_error": "These weren't themselves checked against measurements. In 356 oxide cells both constants were a median 2% above those of a method in VASP, whose static constant erred by about 25% against measured oxides. That one was 1.6 to 1.8 times too high for five of nine films with much La or Zr, and only 0.4 to 0.6 of the four highest measured constants, those of Nb₂O₅, SrTa₂O₆, LaLuO₃ and a bismuth borate.", "electronic_dielectric_constant": 4.03, "static_dielectric_constant": 13.6, "mean_born_charges_e": {"Al": 2.71, "Ga": 2.91, "In": 3.21, "O": -2.05, "Zn": 2.17}}, "notes_on_the_results": {"remarks": ["1 of the 6 melts showed Bragg peaks at first, and ended amorphous only when cooled again, faster."]}, "run_times": ["r²SCAN+rVV10 relaxation, perturbation theory with a field and Allen–Feldman sums in our DFT code (98 atoms): 574 s on 16 vCPUs (AMD EPYC)."]}